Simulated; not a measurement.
{"formula": "Na3AgGe", "space_group": "Cmcm", "property": "relaxed structure and formation energy", "method": {"name": "r²SCAN", "program": "dft", "known_error": "On alloys and other crystals with few anions or none in our tests, it missed measured formation enthalpies by 0.05 eV per atom and volumes by 1.5% on average. Its competing phases and elements may have used any of our builds. Put on one zero, their energies agreed within 0.13 meV per atom in nine of ten, but about one magnetic run in fifty ended in another state."}, "notes": ["A learned potential took the relaxation's first steps, and DFT finished it. No distortion of lower symmetry was looked for, except any that an order of spins or orbitals brings, so the crystal may be unstable against one.", "The hull is built from a list of measured and predicted phases of these elements, in the same method. Most of those were relaxed by a learned potential and then loosely by DFT, which in a few left the potential's cell as it was.", "In our tests the cohesive energies of 22 transition metals missed by 0.4 eV per atom on average, and a compound carries its elements' errors in proportion.", "The states at the Fermi level are averaged over about 0.1 eV.", "A label such as Na1 counts that element's sites, in the structure's order.", "The formation energy is relative to bcc Na, fcc Ag and diamond Ge.", "Our list of phases has no other structure of this formula, so none was compared."], "values": {"formation_energy_eV_per_atom": -0.123, "energy_above_hull_meV_per_atom": 0, "cohesive_energy_eV_per_atom": 2.12, "band_gap_eV": 0.0, "states_at_fermi_level_per_eV_per_atom": 0.12, "unenhanced_sommerfeld_coefficient_mJ_per_K2_per_mol_of_atoms": 0.28, "density_g_per_cm3": 3.56, "volume_Å3_per_atom": 23.28, "magnetic_order": "none", "dimensions_of_bonding": 3, "is_polar": false, "nearest_neighbours_Å": {"Ag–Ge": 2.57, "Na–Na": 3.0, "Na–Ge": 3.1}, "neighbours": {"Na1": "3 Ge (1 at 3.17 and 2 at 3.26 Å), 8 Na (2 at 3.20, 2 at 3.26 and 4 at 3.79 Å) and 4 Ag at 3.44 Å", "Na2": "7 Na (5 at 3.00 to 3.26 and 2 at 3.79 Å), 3 Ag (1 at 3.05 and 2 at 3.45 Å) and 3 Ge (2 at 3.10 and 1 at 3.29 Å)", "Ag": "2 Ge at 2.57 Å (180° apart) and 10 Na (2 at 3.05, 4 at 3.44 and 4 at 3.45 Å)", "Ge": "2 Ag at 2.57 Å (116° apart) and 9 Na at 3.10 to 3.29 Å"}, "lowest_mixture_of_other_formulas": [{"formula": "Na6AgGe2", "space_group": "R-3m", "share_of_atoms": 0.771, "formation_energy_eV_per_atom": -0.118, "structure_is_from": "Alexandria"}, {"formula": "NaAg2", "space_group": "Fd-3m", "share_of_atoms": 0.171, "formation_energy_eV_per_atom": -0.074, "structure_is_from": "the Materials Project"}, {"formula": "NaGe", "space_group": "P2_1/c", "share_of_atoms": 0.057, "formation_energy_eV_per_atom": -0.212, "structure_is_from": "the Materials Project"}], "energy_above_that_mixture_meV_per_atom": -7}, "structure": {"cell": {"a": 5.161, "b": 10.328, "c": 8.737}, "sites": [["Na", "4c", 0, 0.4381, 0.25], ["Na", "8f", 0, 0.2883, 0.5782], ["Ag", "4a", 0, 0, 0], ["Ge", "4c", 0, 0.1316, 0.25]], "relaxed_in": "r²SCAN", "before_relaxation": {"source": "a guess, made by putting other elements into another crystal's structure, and relaxing or resizing it with learned potentials", "space_group": "Cmcm", "cell": {"a": 5.112, "b": 10.02, "c": 9.249}, "sites": [["Na", "4c", 0, 0.4155, 0.25], ["Na", "8f", 0, 0.3019, 0.5831], ["Ag", "4a", 0, 0, 0], ["Ge", "4c", 0, 0.105, 0.25]]}}, "notes_on_the_results": {"notes": ["No moments survive from a start with parallel spins.", "It has no gap, as the valence and conduction bands overlap, by at least 0.30 eV."]}, "run_times": {"relaxation_and_ground_state": ["The learned potential PET-MAD, first guess at the structure, which DFT may not use (10 atoms): 8 s on 4 vCPUs (AMD EPYC).", "r²SCAN single point, 4 runs (10 atoms): from 19 s (128 k-points, light settings) to 37 s (400 k-points) on 4 vCPUs (Intel Xeon), summing to 1.8 min.", "r²SCAN relaxation (10 atoms, 180 k-points, 6 steps): 13 s on 16 vCPUs (Intel Xeon).", "r²SCAN single point with band energies, 2 runs (10 atoms, 240 k-points): 12 s (bands at 172 k-points) and 45 s (bands at 552 k-points) on 16 vCPUs (Intel Xeon).", "r²SCAN single point with band energies, 2 runs (10 atoms, 240 k-points): 18 s (bands at 14 k-points) and 30 s (bands at 10 k-points) on 4 vCPUs (Intel Xeon).", "Together these used 29 vCPU-minutes."]}}